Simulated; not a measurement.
{"formula": "AgTaO3", "space_group": "R-3c", "property": "point defect", "of": {"defect": "interstitial O"}, "method": {"name": "HSE06 supercell at one k-point, with the atoms held where r²SCAN left them after a search in PBEsol, and corrected for its size", "program": "VASP 6.6.1, with our DFT code for the band gap and the permittivities, and pydefect 0.10.1 for the correction"}, "notes": ["Each charge's spin was chosen at a k-point that splits degenerate levels, and in PBEsol unless another came close there, so a higher one may be the true one. Only its likeliest places were calculated, so a lower one may have been missed. Only the nearest neighbours are listed, so longer bonds may be left out.", "In such a compound of Ta, HSE06's gap may be too wide as well as too narrow, and the levels' depths err with it.", "The remaining notes are on the crystal's structure and ground state.", "r²SCAN puts Cu's and Ag's filled d levels too high, so such a compound's gap is typically 0.8 to 1.5 eV too narrow, and can close."], "caution": "Some of these results are doubtful; see the notes after them.", "structure": {"cell": {"a": 5.522, "c": 13.763}, "sites": [["Ag", "6a", 0, 0, 0.25], ["Ta", "6b", 0, 0, 0], ["O", "18e", 0.442, 0, 0.25]], "relaxed_in": "r²SCAN", "starting_structure": "a calculated one from the Materials Project"}, "values": {"host_band_gap_eV": 3.37, "stable_charges": [1, 0, -2], "further_charges_may_be_stable": true, "transition_levels": [{"charges": "+1/0", "above_valence_band_eV": 0.57, "below_conduction_band_eV": 2.8}, {"charges": "0/-2", "above_valence_band_eV": 1.67, "below_conduction_band_eV": 1.7}]}, "ground_state": {"method": "r²SCAN", "program": "our DFT code", "energy_above_hull_meV_per_atom": 0, "magnetic_order": "none"}, "notes_on_the_results": {"notes": ["Charges from +2 to −2 were calculated, in a supercell of 60 atoms whose images lie 9.6 Å apart. There, at one mean-value k-point, away from Γ, VASP relaxed 16 defect structures with PBEsol, and then, with r²SCAN, the best at each charge that the defect held. A relaxation stops, often at its first step in the second functional, once it is predicted to gain under 4 meV more in the first or 8 meV in the second, and that gain is counted. One that runs out of steps may have up to 50 meV left. The size correction (after Kumagai and Oba) uses a static permittivity taken as over 200. In our DFT code's perturbation theory with r²SCAN a polar vibration is too near zero in frequency to fix the permittivity, and that vibration is taken as real and very soft.", "VASP then ran HSE06 on six of the defect's structures and on the perfect cell, with the atoms held. Those are the states that were stable in r²SCAN or might become so, and the hybrid hasn't tested any other charge. The valence-band top is the perfect cell's highest level, moved by r²SCAN's step from its k-point to the true top, and the gap of 3.4 eV is HSE06's by our DFT code. These values leave out spin–orbit coupling, which narrows the ground state's gap by 0.06 eV.", "A charge of +2 isn't counted, since its last carriers may belong to the host, and stay near the defect only in so small a cell. But it may be a real state of the defect.", "As the Fermi level rises through the gap, the defect's charge seems to go from +2 to +1, then 0, then −2. (+2/+1) isn't settled, and came out 0.08 eV above the valence-band top and 3.30 eV below the conduction-band bottom. (+1/0) lies 0.57 eV above the valence-band top and 2.80 eV below the conduction-band bottom. (0/−2) lies 1.67 eV above the valence-band top and 1.70 eV below the conduction-band bottom. It takes more than one electron at once (negative U), and there the charge −1 lies 0.40 eV higher.", "Counting from the valence-band top, the study from r²SCAN's energies, in the same gap, has (+1/0) at 1.06 eV; (0/−1) at 1.53 eV; (−1/−2) at 1.62 eV.", "At a charge of −2, it has 2 Ta at 2.02 Å, 2 Ag at 2.17 to 2.46 Å and 3 O at 2.24 to 2.42 Å, and one O atom has moved 0.8 Å away from it. At a charge of 0, it has 1 O at 1.51 Å. At a charge of +1, with one unpaired electron and 57% of the atoms' spin on two O and one Ag, it has 1 O at 1.45 Å, and one O atom has moved 0.8 Å away from it. At a charge of +2, it has 1 O at 1.44 Å.", "At a charge of +1, HSE06 leaves a force of 1.6 eV/Å, net of any in the perfect cell, on an atom, so that state might gain up to some tenths of an eV by relaxing.", "That near the valence-band top, and at so high a charge, (+2/+1) may not lie in the gap at all, given the error of the correction for the cell's size."], "on_the_method": {"known_error": "This sort of defect wasn't checked systematically, but donors' levels deeper than 0.1 eV were 0.3 eV from measured ones on average, and anion vacancies' 0.5 eV."}}, "run_times": {"this_property": ["Our DFT code, HSE06 single point with band energies (10 atoms, 4×4×4 k-mesh, bands at 2 k-points): 22 s on 16 vCPUs (AMD EPYC).", "Our DFT code, r²SCAN single point with band energies (10 atoms, 196 k-points, bands at 4 k-points): 9 s on 4 vCPUs (AMD EPYC).", "Our DFT code, r²SCAN DFPT Γ-point phonons, permittivity and Born charges with their ground state (10 atoms, 5×5×5 k-mesh, further k-points of its own for the field's response): 20 s on 16 vCPUs (AMD EPYC).", "Our DFT code, r²SCAN DFPT Γ-point phonons with their ground state (10 atoms, 8×8×8 k-mesh): 35 s on 16 vCPUs (AMD EPYC).", "pydefect, finite-size charge corrections, 29 runs: 2 to 5 s each on 4 vCPUs, summing to 69 s.", "Its runs, timed or not, include those on the perfect crystal, and the semilocal search for the defect's structures."]}}